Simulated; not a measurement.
{"fragment": "SiH3SiH2SiH2", "formula": "Si3H7", "face": "NiSi(111)", "about": "Part of a network of reactions for the thermal atomic layer deposition of NiSi on itself. The slab was cut from the crystal at rev-vdW-DF2's lattice (a = 5.156, b = 3.364, c = 5.600 Å), and is 8.2 Å thick, with its lowest 57% of atoms held and Ni and Si outermost. In rev-vdW-DF2 it had the lowest surface energy, by only 1 to 3%, of 39 endings of 9 low-index faces that aren't polar, each in its smallest cell, at chemical potentials midway between those of the film's equilibria with its two neighbouring solids. In rev-vdW-DF2's tests of this slab with Cl, CO and an adatom, a finer k-mesh than the energies' moved an energy of adsorption by up to 0.01 eV (0.8%), a wider cell (where the site was the same) by 0.009 eV (0.7%), and more held layers by 0.03 eV (2.3%), where the percentages are of those energies' mean size.", "method": "Plane-wave PAW DFT. rev-vdW-DF2 made the structures and vibrations, from starts that learned potentials proposed, and r²SCAN+rVV10, optB88-vdW and RPBE are single points on those structures. optB88-vdW is close kin to rev-vdW-DF2, so their agreement shows little, and RPBE has no dispersion, so it binds large fragments too weakly. A star marks what is adsorbed. Each fragment is alone in its cell on a clean face, where a film that grows is crowded and rough. Energies are electronic, with no zero-point energy unless they say so. The slab is Ni42Si48, with its lowest 51 atoms held, in a cell of 1.16 nm² by 27.5 Å, with a dipole correction. Its k-mesh is 2×2 shifted for structures and 3×3 shifted for energies, which are extrapolated from a Gaussian smearing of 0.2 eV. Each energy had a search for lower electronic states. rev-vdW-DF2's also tested for a magnet, and the other methods have spin only where it found one. Free molecules and solids were relaxed in rev-vdW-DF2 too, in cells and meshes of their own, and each method has one cutoff for them and the slab. Atoms count as bonded within 1.22 times the sum of their covalent radii plus 0.1 Å, and hollows of different stacking aren't told apart. Wavenumbers are with the slab held still, so by the reduced mass the stretch of a bond to one of its atoms is too low, by up to about half where that atom is much the lighter.", "search": "The learned potential PET-MAD relaxed 112 starts, which were made by docking it at random sites. It then tried 64 changes to the lowest. Another learned potential relaxed 144 more starts. DFT relaxed 5 of the proposed structures.", "known_errors": ["Against 9 binding energies of H, O and small molecules on Ru, Rh and Ir, derived from measurements, the mean absolute error was 0.33 eV (29% of the mean size) in rev-vdW-DF2, 0.49 (43%) in r²SCAN+rVV10, 0.33 (29%) in optB88-vdW and 0.29 (25%) in RPBE. In rev-vdW-DF2, all of them were too strong. RPBE's error is mostly that of NH₃ and two alkanes, which it binds too weakly or not at all. In rev-vdW-DF2, 7 differences between them of over 0.2 eV (0.61 on average) were 25% off, and 100% had the right sign. So rev-vdW-DF2 missed our pass mark (0.2 eV and 25%, with differences under 50% off and 85% right in sign). Trends between faces are barely tested. No measured case had a halogen, a precursor or a large ligand, or was on Mo or a compound.", "A random 75 early fragments were searched again, about three times as hard and from another seed. In rev-vdW-DF2 that found a state over 0.1 eV lower (3% of a mean formation energy) in 6 of them, by at most 0.8 eV. The larger ones among them had had about 50 to 65 starts on PET-MAD, where later ones have 112."], "first_starts_that_became_something_else_on_PET-MAD": {"SiH3SiHSiH2* + H*": 7, "SiH2SiH2SiH2* + H*": 3, "cyclo[SiH2SiH2SiH]* + 2 H*": 1, "SiH3SiH2SiH* + H*": 1, "others": 1}, "formation_energy_eV": {"reaction": "3 SiH4(g) → SiH3SiH2SiH2* + 2.5 H2(g)", "rev-vdW-DF2": -1.06, "r²SCAN+rVV10": -1.17, "optB88-vdW": -1.0, "RPBE": -0.12, "range": "1.05 eV, 125% of their mean size (0.17 eV without RPBE)", "signs": "agree"}, "in_rev-vdW-DF2": {"bonded": "Si to 1 Ni and 1 Si; H to 1 Ni", "bonds_to_the_slab_Å": {"Si1–Si(s)": [2.32], "Si1–Ni(s)": [2.55], "H2–Ni(s)": [1.71]}, "own_bonds_Å": {"Si1–H2": 1.6, "Si1–H3": 1.5, "Si1–Si4": 2.36, "Si4–H5": 1.5, "Si4–H6": 1.5, "Si4–Si7": 2.35, "Si7–H8": 1.5, "Si7–H9": 1.5, "Si7–H10": 1.5}, "bader_charge_e": -0.0, "bader_charges_e": {"Si1": 1.08, "Si4": 1.33, "Si7": 1.97}, "work_function_eV": {"clean": 4.92, "with_it": 4.64}, "d_band_centre_of_the_bonded_atoms_when_clean_eV": -2.02, "largest_move_of_a_slab_atom_Å": 0.18, "wavenumbers_cm-1": "37 55 71 83 117 133 189 265 347 384 410 454 482 499 614 643 659 728 837 889 899 909 1136 1569 2108 2120 2121 2133 2138 2143", "poses_and_their_eV_above_it_on_the_structures_mesh": [["Si to 1 Ni and 1 Si; H to 1 Ni", 0.0], ["Si to 1 Ni and 1 Si; H to 1 Ni", 0.05], ["Si to 1 Si", 0.1]], "structure_Å": "Si1 0.00 0.00 2.05; H2 0.58 -1.42 1.61; H3 1.14 0.51 2.88; Si4 -1.94 -0.45 3.31; H5 -1.57 -0.15 4.73; H6 -3.04 0.48 2.92; Si7 -2.66 -2.69 3.16; H8 -3.76 -2.85 2.17; H9 -3.16 -3.13 4.50; H10 -1.52 -3.58 2.77; Ni(s) 0.59 -1.25 -0.09; Si(s) -0.06 1.07 0.00"}, "run_times": ["a search for a fragment's poses with the learned potential PET-MAD (100 atoms): 625 s on 16 vCPUs (AMD EPYC).", "relaxations with a learned potential, and not DFT (100 atoms): 18 s on one shared H100.", "rev-vdW-DF2 relaxation of a slab, 6 runs (90 to 100 atoms): 40 to 386 s each on 16 vCPUs (AMD EPYC).", "rev-vdW-DF2 single point on a slab, with a search for lower electronic states, 3 runs (90 to 100 atoms): 25 to 386 s each on 16 vCPUs (AMD EPYC).", "r²SCAN+rVV10 single point on a slab, with a search for lower electronic states, 2 runs (90 to 100 atoms): 171 to 233 s each on 16 vCPUs (AMD EPYC).", "optB88-vdW single point on a slab, with a search for lower electronic states, 2 runs (90 to 100 atoms): 38 to 77 s each on 16 vCPUs (AMD EPYC).", "RPBE single point on a slab, with a search for lower electronic states, 2 runs (90 to 100 atoms): 40 to 49 s each on 16 vCPUs (AMD EPYC).", "rev-vdW-DF2 force constants of an adsorbate by finite differences in the DFT code, 2 runs (100 atoms): 590 to 591 s each on 16 vCPUs (AMD EPYC)."]}